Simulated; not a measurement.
{"formula": "TlBi2NiO6", "space_group": "R3", "property": "effective masses", "method": {"name": "r²SCAN+U without spin–orbit coupling or phonons, as the bare bands' conductivity masses, averaged over each edge's carriers at 300 K", "program": "The DFT code and BoltzTraP2 26.3.1"}, "notes": ["A carrier's mass is the harmonic mean over directions.", "The distance to the next band is the least at one k-point, among the states within 0.1 eV of the edge.", "A density-of-states mass is that of one band with both spins which would hold as many carriers.", "The moments are held in their order, which a real crystal may have lost at 300 K. Another order, even of nearly the same energy, can halve or double a heavy mass.", "These masses can depend strongly on the U, and with the same U two codes differed by a quarter in one of our tests. Real carriers in such a crystal may hop as small polarons, which are left out.", "Coordinates of k are in the reciprocal axes of the conventional cell.", "The remaining notes are on the crystal's structure and ground state.", "In our tests on oxides of divalent Mn or Ni, the gap in r²SCAN with a U was mostly too narrow, by up to 1.8 eV.", "r²SCAN+U can choose the wrong magnetic order, or give one to a crystal that really has none."], "caution": "Some of these results are doubtful; see the notes after them.", "values": {"electron_mass_mₑ": 2.0, "electron_masses_by_direction_mₑ": {"in the ab plane": 1.7, "along c": 3.1}, "electron_density_of_states_mass_mₑ": 1.3, "effective_density_of_conduction_states_at_300_K_per_cm3": 3.6e+19, "conduction_bottom_at": "Γ", "distance_to_the_next_conduction_band_of_its_spin_eV": 2.03, "distance_to_the_conduction_bottom_of_the_other_spin_eV": 1.89, "hole_mass_mₑ": 4.9, "hole_masses_by_direction_mₑ": {"in the ab plane": 3.9, "along c": 9.4}, "hole_density_of_states_mass_mₑ": 9.5, "effective_density_of_valence_states_at_300_K_per_cm3": 7.3e+20, "valence_top_at": "near k = (0.04, 0.32, 0.9)", "distance_to_the_next_valence_band_of_its_spin_eV": 0.18, "distance_to_the_valence_top_of_the_other_spin_eV": 0.14}, "structure": {"cell": {"a": 5.719, "c": 14.714}, "sites": [["Tl", "3a", 0, 0, 0], ["Bi", "3a", 0, 0, 0.2169], ["Bi", "3a", 0, 0, 0.7295], ["Ni", "3a", 0, 0, 0.5139], ["O", "9b", 0.0135, 0.2838, 0.6101], ["O", "9b", 0.0189, 0.6177, 0.7831]], "relaxed_in": "r²SCAN+U (U = 2.4 eV on Ni)", "starting_structure": "a calculated one from the Alexandria database"}, "ground_state": {"method": "r²SCAN+U", "program": "dft", "energy_above_hull_meV_per_atom": 97, "magnetic_order": "ferromagnetic"}, "notes_on_the_results": {"notes": ["The gap of these bands, 0.28 eV, is well under HSE06's, 0.83, but HSE06 can overstate the gaps of such compounds, so either may be the nearer.", "The real crystal may be a metal, without these band edges."], "on_the_method": {"known_error": "We have no test on magnets or on bands as narrow as its holes', whose masses depend strongly on the functional and the U, and whose real carriers often hop as small polarons."}}, "run_times": {"this_property": ["r²SCAN+U single point with band energies, 6 runs (10 atoms, 392 k-points, spin-polarised): from 11 s (bands at 1 k-point) to 59 s (bands at 320 k-points) on 16 vCPUs (AMD EPYC), summing to 3.0 min.", "BoltzTraP2, band interpolation and Boltzmann transport (10 atoms, 4 bands, 564 irreducible k-points): 8 s on 4 vCPUs (Intel Xeon).", "Together these used 49 vCPU-minutes."]}}